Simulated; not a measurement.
{"formula": "V3Ru2Pt3", "space_group": "Immm", "property": "orbital make-up of the electronic states", "method": {"name": "r²SCAN, with Löwdin's projections of the states", "program": "our DFT code", "known_error": "In our tests on 61 crystals, our DFT code and VASP agreed within 0.05 eV on a centre and 1 point on a share nine times in ten, but another choice of orbitals often changes a share by 10 to 60% of itself, and typically moves a centre by 0.1 eV, or by 0.3 for an early metal's d and 0.7 for a metal's p."}, "notes": ["Our DFT code projects the states on free atoms' orbitals, made orthogonal by Löwdin's method, and our own script averages over energy, so counts and shares are approximate.", "A shell's centre is the mean energy of the middle 80% of its filled states, over all its element's atoms, and its marks are the means around their 10% and 90% points. Its count includes its share of the bonds, so a formally empty shell has one too.", "Energies are from the Fermi level, and states are counted down to −12 eV, or −17 for V 3d. A shell may have gaps between its marks, so its centre is a mean and needn't be a level. Weight in a distant band can pull a mark far out, and the centre too.", "Densities of states are of both spins, and are converged to about 5%, except beside narrow peaks and in dips. Those at the Fermi level are averaged over about 0.1 eV, so beside a steep edge they take in its tail.", "The rest of the states lies in shells that aren't named, such as most elements' outer s, or in no orbital, as between the atoms. Most metals' empty p shells aren't projected on, so their neighbours' counts and shares take in part of that weight.", "These states are calculated without spin–orbit coupling, which would split Pt 5d.", "The remaining notes are on the crystal's structure and ground state.", "r²SCAN can give a metal moments that are too large, or that the real one lacks, and can choose the wrong order.", "r²SCAN's large moments on V made several metals' volumes over 5% too large in our tests."], "caution": "The crystal's structure or ground state is in some doubt; see the notes after the results.", "structure": {"cell": {"a": 3.788, "b": 3.909, "c": 15.322}, "sites": [["V", "2a", 0, 0, 0], ["V", "4j", 0.5, 0, 0.3616], ["Ru", "4i", 0, 0, 0.2537], ["Pt", "2c", 0.5, 0.5, 0], ["Pt", "4j", 0.5, 0, 0.1224]], "relaxed_in": "r²SCAN", "starting_structure": "a calculated one from the Alexandria database"}, "values": {"filled_shells": {"V 3d": {"electrons_per_atom": 3.8, "centre_eV": -2.03, "lower_mark_eV": -5.3, "upper_mark_eV": -0.3}, "Ru 4d": {"electrons_per_atom": 7.3, "centre_eV": -2.84, "lower_mark_eV": -5.5, "upper_mark_eV": -0.7}, "Pt 5d": {"electrons_per_atom": 8.9, "centre_eV": -4.16, "lower_mark_eV": -6.0, "upper_mark_eV": -1.7}}, "states_at_the_fermi_level_per_eV_per_atom": 0.8, "mean_states_per_eV_per_atom_in_ranges_from_the_fermi_level": {"−1.5 to 0 eV": 1.0, "−0.3 to 0 eV": 0.95, "0 to 0.3 eV": 0.71, "0 to 1.5 eV": 0.98}, "shares_at_the_fermi_level_percent": {"V 3d": 51, "Ru 4d": 26, "Pt 5d": 13, "the rest": 10}, "states_at_the_fermi_level_per_eV_per_atom_of_its_element": {"V 3d": 1.09, "Ru 4d": 0.82, "Pt 5d": 0.28}}, "ground_state": {"method": "r²SCAN", "program": "our DFT code", "energy_above_hull_meV_per_atom": 62, "magnetic_order": "antiferromagnetic"}, "notes_on_the_results": {"notes": ["Within 1.5 eV of the Fermi level the density of states, per eV and atom and averaged over about 0.1 eV, is highest (1.40) at +1.25 eV. Within 1.5 eV of the Fermi level it is lowest (0.68) at +0.25 eV.", "The remaining notes are on the crystal's structure and ground state.", "In its magnetic order, a distortion shifts atoms by up to 0.01 Å, which is averaged out in the structure that is given."]}, "run_times": {"this_property": ["Our DFT code, r²SCAN single point with density of states (16 atoms, 7×7×7 k-mesh, 2,028-point k-mesh for the density of states, spin-polarised): 6.5 min on 16 vCPUs (AMD EPYC)."]}}